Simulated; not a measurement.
{"formula": "Hf2Pd2GaBi", "space_group": "I-42d", "property": "orbital make-up of the electronic states", "method": {"name": "r²SCAN, with Löwdin's projections of the states", "program": "our DFT code", "known_error": "In our tests on 61 crystals, our DFT code and VASP agreed within 0.05 eV on a centre and 1 point on a share nine times in ten, but another choice of orbitals often changes a share by 10 to 60% of itself, and typically moves a centre by 0.1 eV, or by 0.3 for an early metal's d and 0.7 for a metal's p."}, "notes": ["Our DFT code projects the states on free atoms' orbitals, made orthogonal by Löwdin's method, and our own script averages over energy, so counts and shares are approximate.", "A shell's centre is the mean energy of the middle 80% of its filled states, over all its element's atoms, and its marks are the means around their 10% and 90% points. Its count includes its share of the bonds, so a formally empty shell has one too.", "Energies are from the valence-band top, and states are counted down to −12 eV, or −17 for Hf 5d, Ga 4s, Ga 4p, Bi 6s and Bi 6p. A shell may have gaps between its marks, so its centre is a mean and needn't be a level. Weight in a distant band can pull a mark far out, and the centre too.", "The shares of the highest filled and the lowest empty state are means over any states that are degenerate with them. Those within 0.3 eV can differ, since a flatter band nearby can outweigh that state.", "The rest of the states lies in shells that aren't named, such as most elements' outer s, or in no orbital, as between the atoms. Most metals' empty p shells aren't projected on, so their neighbours' counts and shares take in part of that weight.", "These states are calculated without spin–orbit coupling, which would split Bi 6p and Hf 5d.", "The remaining notes are on the crystal's structure and ground state.", "Without spin–orbit coupling, the gap in r²SCAN of a compound of Pb, Bi or Po can be far wider than the real one, as it is in PbTe and Bi₂Te₃."], "structure": {"cell": {"a": 6.305, "c": 12.529}, "sites": [["Hf", "8c", 0, 0, 0.2428], ["Pd", "8d", 0.2382, 0.25, 0.125], ["Ga", "4a", 0, 0, 0], ["Bi", "4b", 0, 0, 0.5]], "relaxed_in": "r²SCAN", "starting_structure": "a calculated one from the Open Quantum Materials Database"}, "values": {"filled_shells": {"Hf 5d": {"electrons_per_atom": 2.8, "centre_eV": -2.41, "lower_mark_eV": -6.0, "upper_mark_eV": -0.5}, "Pd 4d": {"electrons_per_atom": 9.1, "centre_eV": -4.2, "lower_mark_eV": -5.3, "upper_mark_eV": -3.0}, "Ga 4s": {"electrons_per_atom": 1.2, "centre_eV": -6.41, "lower_mark_eV": -7.7, "upper_mark_eV": -2.6}, "Ga 4p": {"electrons_per_atom": 2.6, "centre_eV": -2.18, "lower_mark_eV": -5.0, "upper_mark_eV": -0.6}, "Bi 6s": {"electrons_per_atom": 1.6, "centre_eV": -11.89, "lower_mark_eV": -12.4, "upper_mark_eV": -6.9}, "Bi 6p": {"electrons_per_atom": 3.6, "centre_eV": -3.57, "lower_mark_eV": -5.7, "upper_mark_eV": -1.1}}, "shares_within_0.3_eV_of_the_valence_band_top_percent": {"Hf 5d": 76, "Ga 4p": 12, "Bi 6p": 4, "Pd 4d": 2, "the rest": 5}, "shares_within_0.3_eV_of_the_conduction_band_bottom_percent": {"Hf 5d": 58, "Pd 4d": 19, "Ga 4p": 12, "Bi 6p": 6, "the rest": 5}, "shares_of_the_highest_filled_state_percent": {"Hf 5d": 89, "Ga 4p": 3, "Bi 6p": 2, "Pd 4d": 1, "the rest": 5}, "shares_of_the_lowest_empty_state_percent": {"Hf 5d": 57, "Pd 4d": 20, "Ga 4p": 12, "Bi 6p": 6, "the rest": 5}}, "ground_state": {"method": "r²SCAN", "program": "our DFT code", "energy_above_hull_meV_per_atom": 11, "magnetic_order": "none"}, "run_times": {"this_property": ["Our DFT code, r²SCAN single point with density of states (12 atoms, 5×5×5 k-mesh, 10×10×10 k-mesh for the density of states): 42 s on 16 vCPUs (AMD EPYC)."]}}